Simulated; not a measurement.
{"formula": "LaAlSe2", "space_group": "Pm", "property": "lattice thermal conductivity", "of": {"temperature_K": 600}, "method": {"name": "the phonons' Boltzmann equation with three-phonon, four-phonon and isotope scattering, and wave-like tunnelling between branches, on forces from r²SCAN", "program": "The DFT code, phono3py 4.13 and FourPhonon 1.3, with our own scripts for the force constants", "known_error": "In our test of r²SCAN near 300 K on 44 crystals that are bonded in three dimensions, it lay typically 13% above single crystals' measured values and 50% above polycrystals', and one in ten was off by a factor of 2."}, "notes": ["The crystal is taken as perfectly ordered, and any mixing of its elements on one kind of site, as in a solid solution, would usually lower the conductivity, and greatly if their masses differ widely.", "The conductivity is a mean over directions, for the perfect lattice as it is at 0 K, whether or not that survives to this temperature.", "The force constants were fitted to the forces in 250 randomly displaced supercells, with Born charges found by perturbation theory with r²SCAN.", "The strongest bonds set the cubic forces' share, which says little of a loosely held atom.", "The carriers' medians are weighted by the heat that each mode carries, and that of the free path needn't be the product of the other two. These medians follow whichever modes still carry the heat, so more scattering can raise them.", "Branches are counted from the lowest at each wavevector.", "The phonons' mesh has 3,757 wavevectors, and a listed mode's share of the heat is that of all its equivalent wavevectors together. The modes nearest Γ also stand for the longer waves that the mesh misses, so their shares, and those of the lowest frequencies, depend on the mesh.", "Tunnelling between branches is in the conductivity, and is left out of the shares of the heat and of the medians.", "An element's sites are numbered in the order in which the structure lists them.", "Wavevectors q are in the reciprocal axes of the conventional cell."], "caution": "The crystal's structure or ground state is in some doubt; see the notes after the results.", "structure": {"cell": {"a": 4.287, "b": 4.168, "c": 5.939, "beta": 109.66}, "sites": [["La", "1a", 0, 0, 0], ["Al", "1b", 0.3596, 0.5, 0.424], ["Se", "1a", 0.7109, 0, 0.421], ["Se", "1b", 0.4332, 0.5, 0.8499]], "relaxed_in": "r²SCAN", "starting_structure": "a calculated one from the Alexandria database"}, "values": {"conductivity_W_per_m_K": 2.8, "conductivity_by_axis_W_per_m_K": {"a": 2.4, "b": 3.2, "c": 2.7}, "principal_conductivities_W_per_m_K": [2.3, 2.7, 3.2], "isotopically_pure_conductivity_W_per_m_K": 2.8, "conductivity_in_100_nm_grains_W_per_m_K": 2.2, "conductivity_by_axis_within_one_100_nm_grain_W_per_m_K": {"a": 2.0, "b": 2.7, "c": 2.1}, "frequency_below_which_heat_is_carried_in_100_nm_grains_cm-1": {"50%": 70, "90%": 124}, "percent_of_heat_by_the_lowest_three_branches_in_100_nm_grains": 80, "lattice_thermal_diffusivity_mm2_per_s": 1.7, "isochoric_heat_capacity_MJ_per_m3_K": 1.64, "heat_carriers": {"median_free_path_nm": 14, "median_speed_km_per_s": 2.3, "median_lifetime_ps": 5.8, "percent_of_heat_capacity_that_carries_half_the_heat": 2.9}, "frequency_below_which_heat_is_carried_cm-1": {"50%": 64, "90%": 116}, "percent_of_heat_by_frequency_cm-1": {"0 to 20": 9, "20 to 40": 16, "40 to 60": 21, "60 to 80": 22, "80 to 100": 17, "100 to 120": 8, "120 to 140": 3, "140 to 160": 2, "over 160": 3}, "percent_of_heat_by_branch": {"1": 28, "2": 28, "3": 27, "4": 4, "5": 4, "6": 2, "7 to 12": 6}, "modes_that_carry_the_most_heat": [{"branch": 3, "at": "q = (0, 1/17, 0)", "equivalent_wavevectors": 2, "frequency_cm-1": 21, "speed_km_per_s": 4.3, "lifetime_ps": 46, "percent_of_heat": 1.4}, {"branch": 3, "at": "q = (0, 1/17, 1/13)", "equivalent_wavevectors": 4, "frequency_cm-1": 31, "speed_km_per_s": 4.6, "lifetime_ps": 21, "percent_of_heat": 1.2}, {"branch": 2, "at": "q = (0, 0, 1/13)", "equivalent_wavevectors": 2, "frequency_cm-1": 13, "speed_km_per_s": 2.9, "lifetime_ps": 99, "percent_of_heat": 1.2}, {"branch": 1, "at": "q = (0, 1/17, 0)", "equivalent_wavevectors": 2, "frequency_cm-1": 13, "speed_km_per_s": 2.8, "lifetime_ps": 87, "percent_of_heat": 1.1}, {"branch": 3, "at": "q = (1/17, 1/17, −1/13)", "equivalent_wavevectors": 4, "frequency_cm-1": 35, "speed_km_per_s": 4.7, "lifetime_ps": 15, "percent_of_heat": 0.8}, {"branch": 3, "at": "q = (1/17, 0, 0)", "equivalent_wavevectors": 2, "frequency_cm-1": 20, "speed_km_per_s": 4.1, "lifetime_ps": 33, "percent_of_heat": 0.8}, {"branch": 3, "at": "q = (0, 0, 1/13)", "equivalent_wavevectors": 2, "frequency_cm-1": 22, "speed_km_per_s": 4.8, "lifetime_ps": 23, "percent_of_heat": 0.8}, {"branch": 3, "at": "q = (1/17, 0, −1/13)", "equivalent_wavevectors": 2, "frequency_cm-1": 25, "speed_km_per_s": 4.6, "lifetime_ps": 22, "percent_of_heat": 0.7}], "heat_capacity_weighted_anharmonic_linewidth_percent_of_frequency": 2.4, "cubic_forces_at_classical_thermal_displacements_percent_of_harmonic": 26, "four_phonon_percent_of_heat_carrying_phonons_scattering": 13, "tunnelling_percent_of_conductivity": 3}, "ground_state": {"method": "r²SCAN", "program": "dft", "energy_above_hull_meV_per_atom": 120, "magnetic_order": "none"}, "notes_on_the_results": {"notes": ["The direction of the lowest principal value lies 5° from the normal to b and c.", "The conductivity would be 19% higher without four-phonon scattering, and 2% lower in the relaxation-time approximation.", "Our own correction for the longest sound waves, which phono3py's mesh samples poorly, gives 6% of the conductivity.", "The grains' walls are taken to scatter every phonon. The conductivity in grains includes 0.07 W/(m K) of tunnelling, which was calculated again with the walls' scattering added to the modes' widths. The values by axis within one grain include tunnelling.", "By the fitted force constants, the lowest optical mode at Γ is 104 cm⁻¹, moving the atoms mostly along a, with 64% of its kinetic energy on Se (46% on Se1 and 18% on Se2), 19% on Al and 17% on La; and the lowest mode of the waves that double the cell, at q = (0, 0, 1/2), is 61 cm⁻¹, moving the atoms mostly along a, with 64% of its kinetic energy on La and 35% on Se (30% on Se2). A mode can be low because its atoms are heavy, so these shares needn't show which atom is held most loosely.", "A separate calculation of its harmonic spectrum, by frozen waves, found no imaginary mode at its own wavevectors.", "The remaining notes are on the crystal's structure and ground state.", "In r²SCAN, a gap as narrow as this crystal's is often half the real one, or less."]}, "run_times": {"this_property": ["Drawing of randomly displaced supercells: 1 s on 4 vCPUs (AMD EPYC).", "r²SCAN single point, 238 runs: from 11 s (16 atoms, 12 k-points) to 66 s (28 atoms, 12 k-points) on 4 vCPUs (Intel Xeon), summing to 2.1 h.", "r²SCAN single point, 16 runs: from 8 s (32 atoms, 12 k-points) to 27 s (32 atoms, 3×3×3 k-mesh) on 16 vCPUs, summing to 4.6 min.", "r²SCAN DFPT permittivity and Born charges with their ground state (4 atoms, 216 k-points, 880-point k-mesh for the density and further k-points of its own for the field's response): 69 s on 16 vCPUs (Intel Xeon).", "phono3py and FourPhonon, phonon Boltzmann transport with three-phonon scattering and randomly sampled four-phonon processes, after a fit of force constants to given forces (4 atoms, 3,757 three-phonon q-points): 7.7 min on 16 vCPUs (AMD EPYC).", "Together these used 12 vCPU-hours."]}}